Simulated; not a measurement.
{"step": "CH2C(CH2)NC(CH3)NC(CH2)CH2* → CH2C(CH)NC(CH3)NC(CH2)CH2* + H*", "face": "δ-Ni₂Si(100)", "about": "Part of a network of reactions for the thermal atomic layer deposition of Ni2Si on itself. The slab was cut from the crystal at rev-vdW-DF2's lattice (a = 5.016, b = 3.715, c = 7.040 Å), and is 6.9 Å thick, with its lowest 44% of atoms held and Ni outermost. In rev-vdW-DF2 it had the lowest surface energy, by only 1 to 3%, of 57 endings of 9 low-index faces that aren't polar, each in its smallest cell, at chemical potentials midway between those of the film's equilibria with its two neighbouring solids. In rev-vdW-DF2's tests of this slab with Cl, CO and an adatom, a finer k-mesh than the energies' moved an energy of adsorption by up to 0.007 eV (0.5%), a wider cell (where the site was the same) by 0.009 eV (0.7%), and more held layers by 0.07 eV (5.0%), where the percentages are of those energies' mean size. The film is taken to be this form of the crystal, though it may grow in another, or be amorphous.", "method": "Plane-wave PAW DFT in our DFT code. rev-vdW-DF2 made the structures and vibrations, from starts that learned potentials proposed, and r²SCAN+rVV10, optB88-vdW and RPBE are single points on those structures. optB88-vdW is close kin to rev-vdW-DF2, so their agreement shows little, and RPBE has no dispersion, so it binds large fragments too weakly. A star marks what is adsorbed. Each fragment is alone in its cell on a clean face, where a film that grows is crowded and rough. Energies are electronic, with no zero-point energy unless they say so. The slab is Ni72Si36, with its lowest 48 atoms held, in a cell of 1.57 nm² by 25 Å, with a dipole correction. Its k-mesh is 2×2 shifted for structures and 2×2 shifted for energies, which are extrapolated from a Gaussian smearing of 0.2 eV. Each energy had a search for lower electronic states. rev-vdW-DF2's also tested for a magnet, and the other methods have spin only where it found one. Wavenumbers are with the slab held still, so by the reduced mass the stretch of a bond to one of its atoms is too low, by up to about half where that atom is much the lighter. Reactants and products are each at their lowest found, and apart, from runs that aren't among those timed here. Atoms count as bonded within 1.22 times the sum of their covalent radii plus 0.1 Å, and hollows of different stacking aren't told apart.", "search": "The learned potential PET-MAD began 18 scans and 40 guesses with the bonds half made, and refined the lowest, which it also tried at 24 other places. Another learned potential climbed from 32 copies of the lowest tops. DFT tried 2 of the lowest paths, and a lower one may exist. Moves between sites and conformers are taken to be faster than the step. One calculator jumped between all these structures, which is the likely cause of any warning on its trajectory's energy.", "known_errors": ["Against 15 barriers of small molecules on Ru, Rh, Ir and NiAl, derived from measurements (three are those of functionals that match molecular beams, one of them RPBE), the mean absolute error was 0.41 eV (46% of the mean size) in rev-vdW-DF2, 0.50 (55%) in r²SCAN+rVV10, 0.35 (39%) in optB88-vdW and 0.16 (18%) in RPBE. On average rev-vdW-DF2 put the 7 from the gas 0.56 eV (77%) too low, the 5 splittings on the surface 0.29 eV (31%) too low and the 3 recombinations 0.28 eV (22%) too high. In rev-vdW-DF2, 29 differences between them of over 0.2 eV (0.87 on average) were 58% off, and 86% had the right sign. So rev-vdW-DF2 missed our pass mark (0.2 eV and 25%, with differences under 50% off and 85% right in sign). RPBE met it. Trends between faces are barely tested. No measured case had a halogen, a precursor or a large ligand, or was on Mo or a silicide.", "A random 162 steps were searched again on PET-MAD alone, about three times as hard and from another seed. In rev-vdW-DF2 its top was over 0.1 eV lower (about 14% of a typical barrier) in 24, and that much higher in 11. Only 10 of the lower ones were converged saddles that lead to the products, and those were at most 0.5 eV lower.", "As a test of the program alone, VASP made r²SCAN+rVV10 single points on the same structures for 1099 steps of smaller fragments without spin. Its barriers differed from our DFT code's by a mean 0.004 eV (0.6% of their mean size), and by at most 0.03."], "outcome": "The top is a saddle that was converged on DFT's forces, with a negative curvature along its mode. DFT relaxations from its two sides gave the structures before and after it. Those could stop at 0.05 eV/Å, so either may be a shelf and no true minimum.", "top_above_the_reactants_eV": {"rev-vdW-DF2": 0.81, "r²SCAN+rVV10": 0.81, "optB88-vdW": 0.92, "RPBE": 0.99, "range": "0.18 eV, 20% of their mean size (0.11 eV without RPBE)"}, "reaction_energy_eV": {"rev-vdW-DF2": 0.58, "r²SCAN+rVV10": 0.54, "optB88-vdW": 0.68, "RPBE": 0.64, "range": "0.14 eV, 23% of their mean size (0.14 eV without RPBE)", "signs": "agree"}, "rates": {"about": "By transition-state theory, at kT/h over the highest in free energy of the top and the two sides, with no tunnelling, diffusion or count of equivalent paths. Where two fragments meet, a constant is per site, and is to be multiplied by both coverages. The adsorbate's atoms vibrate harmonically on a rigid slab, with imaginary modes and those under 50 cm⁻¹ raised to that, which understates the entropy of what is loosely bound.", "°C": [200, 300, 400], "forward": {"rev-vdW-DF2_zero_point_change_to_the_top_eV": -0.15, "rev-vdW-DF2_prefactor_over_the_top_at_300_°C_per_s": "3.8e+12", "log10_rate_constant_per_s": {"rev-vdW-DF2": [5.5, 6.8, 7.7], "r²SCAN+rVV10": [5.5, 6.8, 7.7], "optB88-vdW": [4.3, 5.8, 6.9], "RPBE": [3.7, 5.3, 6.4], "range": [1.8, 1.5, 1.3], "range_without_RPBE": [1.2, 1.0, 0.8]}}, "backward": {"rev-vdW-DF2_zero_point_change_to_the_top_eV": -0.02, "rev-vdW-DF2_prefactor_over_the_top_at_300_°C_per_s": "2.8e+12", "log10_rate_constant_per_s": {"rev-vdW-DF2": [10.2, 10.6, 10.9], "r²SCAN+rVV10": [9.7, 10.2, 10.6], "optB88-vdW": [10.1, 10.5, 10.8], "RPBE": [8.9, 9.6, 10.0], "range": [1.3, 1.0, 0.9], "range_without_RPBE": [0.5, 0.4, 0.3]}}}, "in_rev-vdW-DF2": {"apart": {"CH2C(CH2)NC(CH3)NC(CH2)CH2*": "C to 1 Ni (×6); N to 1 Ni; N to 1 Si", "CH2C(CH)NC(CH3)NC(CH2)CH2*": "C to 2 Ni; C to 1 Ni (×5); N to 1 Si; N to 1 Ni", "H*": "H to 2 Ni"}, "along_the_path": {"before": {"eV_against_the_top_on_the_structures_mesh": -0.83, "parting_C1–H3_Å": 1.1, "bonded": "C to 1 Ni (×6); N to 1 Ni; N to 1 Si"}, "top": {"eV_against_the_top_on_the_structures_mesh": 0.0, "parting_C1–H3_Å": 1.93, "bonded": "C to 2 Ni; H to 1 Ni; C to 1 Ni (×5); N to 1 Ni; N to 1 Si"}, "after": {"eV_against_the_top_on_the_structures_mesh": -0.08, "parting_C1–H3_Å": 2.8, "bonded": "C to 2 Ni; H to 1 Ni and 1 Si; C to 1 Ni (×5); N to 1 Ni; N to 1 Si"}}, "at_the_top": {"bonds_to_the_slab_Å": {"C1–Ni(s)": [1.92, 2.03], "H3–Ni(s)": [1.49], "C4–Ni(s)": [2.25], "C5–Ni(s)": [2.04], "N8–Ni(s)": [1.92], "N14–Si(s)": [1.86], "C15–Ni(s)": [2.11], "C16–Ni(s)": [2.02], "C19–Ni(s)": [2.03]}, "own_bonds_Å": {"C1–C4": 1.5, "C4–C5": 1.41, "C4–N8": 1.43, "N8–C9": 1.32, "C9–C10": 1.5, "C9–N14": 1.35, "N14–C15": 1.45, "C15–C16": 1.48, "C15–C19": 1.41}, "bader_charge_e": -1.41, "bader_charges_e": {"C1": -0.31, "C4": 0.26, "C5": -0.12, "N8": -1.12, "C9": 1.04, "C10": 0.02, "N14": -1.39, "C15": 0.23, "C16": -0.15, "C19": -0.13}, "work_function_eV": {"clean": 4.96, "with_it": 4.18}, "d_band_centre_of_the_bonded_atoms_when_clean_eV": -1.44, "largest_move_of_a_slab_atom_Å": 0.63, "wavenumbers_cm-1": "451i 101 134 160 185 189 216 236 267 289 311 332 346 365 377 386 431 472 506 533 544 581 587 616 681 715 733 751 807 821 837 844 891 919 947 1000 1006 1014 1058 1098 1162 1228 1298 1312 1349 1384 1395 1416 1430 1440 1447 1485 1887 2926 2951 2956 3012 3028 3028 3036 3042 3127 3129", "structure_Å": "C1 0.00 0.00 1.15; H2 -0.23 0.65 2.01; H3 -1.50 -1.17 1.51; C4 1.22 -0.83 1.46; C5 1.22 -2.11 2.02; H6 2.13 -2.46 2.54; H7 0.27 -2.55 2.32; N8 2.44 -0.13 1.24; C9 2.77 1.00 1.85; C10 2.19 1.38 3.18; H11 2.94 1.91 3.79; H12 1.32 2.04 3.05; H13 1.86 0.48 3.72; N14 3.68 1.78 1.24; C15 4.10 3.09 1.67; C16 3.10 4.17 1.76; H17 2.15 3.84 2.20; H18 3.50 5.04 2.30; C19 5.45 3.24 2.06; H20 5.76 4.16 2.56; H21 6.05 2.35 2.25; Ni(s) -0.09 1.31 -0.39; Ni(s) -1.47 -0.67 0.11; Ni(s) 1.57 -2.55 0.06; Ni(s) 3.01 -0.55 -0.55; Si(s) 4.16 1.45 -0.53; Ni(s) 5.39 3.49 0.05; Ni(s) 2.42 5.06 0.08"}}, "notes": ["Whatever has over nine atoms other than H is in a wider cell than the rest. Each energy is taken against its own cell's clean slab."], "run_times": ["a search for a fragment's poses with the learned potential PET-MAD (129 atoms): 1,128 s on 16 vCPUs (AMD EPYC).", "a search for a step's saddles with the learned potential PET-MAD (129 atoms): 1,009 s on 16 vCPUs (Intel Xeon).", "rev-vdW-DF2 search for a saddle and its ends in our DFT code, with the learned potential PET-MAD choosing the steps (129 atoms): 2,075 s on 16 vCPUs (Intel Xeon).", "rev-vdW-DF2 relaxation of a slab in our DFT code (108 atoms): 70 s on 16 vCPUs (AMD EPYC).", "rev-vdW-DF2 single point on a slab in our DFT code, with a search for lower electronic states, 3 runs (108 to 129 atoms): 65 to 739 s each on 16 vCPUs (AMD EPYC).", "r²SCAN+rVV10 single point on a slab in our DFT code, with a search for lower electronic states, 2 runs (108 to 129 atoms): 272 to 280 s each on 16 vCPUs (AMD EPYC).", "optB88-vdW single point on a slab in our DFT code, with a search for lower electronic states, 2 runs (108 to 129 atoms): 74 to 76 s each on 16 vCPUs (AMD EPYC).", "RPBE single point on a slab in our DFT code, with a search for lower electronic states, 2 runs (108 to 129 atoms): 70 to 88 s each on 16 vCPUs (AMD EPYC, Intel Xeon).", "searches for saddles and their ends with a learned potential, and not DFT (129 atoms): 23 s on one shared H100.", "rev-vdW-DF2 force constants of an adsorbate by finite differences in our DFT code, 4 runs (129 atoms): 836 to 1,360 s each on 16 vCPUs (AMD EPYC)."]}